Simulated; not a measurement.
{"material": "PdCoO₂ on GaAs(110)", "family": "semiconductors under one contact", "design": {"semiconductor": "GaAs", "face": "(110)", "contact": "PdCoO2"}, "name": "PdCoO₂ on GaAs(110)", "semiconductor": "GaAs", "semiconductor_face": "(110)", "contact": "PdCoO2", "contact_structure": "delafossite", "contact_space_group": "R-3m", "spin": "none, so any magnetic order is left out", "terminating_element": null, "segregated_element": null, "method": "Periodic cells of alternating semiconductor and contact, each with two interfaces and its own orientation of the contact, which takes the strain. The learned potential PET-MAD chose each cell's endings and arrangement. Our DFT code then relaxed all but the semiconductor's middle in r²SCAN (PAW, 480 eV). A barrier joins r²SCAN's Fermi level to the bulk's HSE06 band edges through the electrostatic potential in that middle, with spin–orbit coupling in the valence edge. It and the interface energy are means of the cell's two interfaces. The interface energy is against the bulk semiconductor and the strained contact, whose strain energy is the learned potential's, at the chemical potentials given, which are in the middle of any range that is left free, and against the pure element for any added atoms. That with no reservoir has each cell at the potentials that favour it least, of those that the two crystals allow. A relaxation has settled once its forces are under 0.12 eV/Å and the next step promises under 0.03 eV, or once they are under 0.35 eV/Å and two steps have gained under 0.03 eV.", "check_against_measurements": {"summary": "The calculated electron barriers were compared with 84 published values, for cleanly laid metals and a few silicides on 16 semiconductors, and their difference between two semiconductors under one contact was 0.42 eV off (root mean square), or 0.38 eV without two partly finished cases. Diamond, SiC, GaN and ZnO were then set aside, as their barriers had been 0.6 to 1.2 eV off in separate checks of changing the contact, and on the other eleven it was 0.30 eV off, against 0.58 eV for predicting none, with barriers that were 0.16 eV too low on average, and nearly 0.4 eV on ZnS, ZnTe and CdTe. The difference between two contacts on one III–V crystal was worse than predicting none, and so was that between two nitrides or other such compounds on Si or Ge. On Ge, counting a later comparison, six of the seven contacts that were calculated under 0.35 eV measure 0.49 to 0.60. The ordered alloys, InAs, GaSb, AlSb, AlP, BP, BAs, BeTe, CdSe, the polar faces of CdS, compound contacts on any of these but Si and Ge, hole barriers, interface energies and the effect of changing the face are unchecked.", "properties": {"electron barrier": {"bar": "missed, with an error in a change of 0.42 eV, against a bar of 0.40 and 1.50 for predicting no change, once two partly finished cases are counted", "least_change_taken_as_resolved": "0.45 eV"}}, "failed": {"a barrier's change between two contacts on one III–V crystal": "an error in a change of 0.22 eV, against a bar of 0.40 and 0.17 for predicting no change", "a barrier's change between two nitrides or other such compounds on Si or Ge": "an error in a change of 0.36 eV, against a bar of 0.40 and 0.26 for predicting no change"}}, "notes": ["arsenic's chemical potential is against its layers as r²SCAN relaxed them, which lie much further apart than in grey arsenic", "every interface is clean and at 0 K; the search lets the outer 3 to 4 Å of each crystal mix, which for a reactive metal can take up most or all of the contact, as that may be only 11 Å thick", "the search is short and can miss the lowest arrangement, and the barriers have no image lowering or band bending", "the k-mesh is shifted to leave out the zone's centre, so states at a band's very edge aren't sampled; a negative barrier means that the Fermi level lies in the band, and its size is rough", "VASP supplied the band edges' small steps from the k-mesh to the true extrema, and the spin–orbit shift"], "caution": "Some of these results are doubtful; see the notes after them.", "electron_barrier_eV": 0.25, "hole_barrier_eV": 0.98, "hse06_band_gap_eV": 1.23, "interface_energy_J_per_m2": -1.36, "interface_energy_with_no_reservoir_J_per_m2": 0.68, "values_are": "means over the cells", "cells_without_a_result": 0, "barrier_standard_error_eV": 0.16, "barrier_standard_error_is": "from the difference between a cell's two interfaces", "chemical_potentials_against_the_elements_eV": {"Ga": -0.45, "As": -0.45, "Pd": -1.44, "Co": -1.44, "O": -0.72}, "cells": [{"contact_face": "(0001)", "contact_strains_percent": [2.4, 0.3], "area_angstrom2": 113.7, "formula": "As66Co48Ga70O98Pd32", "electron_barrier_eV": 0.23, "hole_barrier_eV": 0.99, "interface_energy_J_per_m2": -1.03, "rough_electron_barriers_at_the_semiconductors_upper_and_lower_faces_from_the_field_in_its_middle_eV": [0.54, -0.08], "k_mesh": [6, 2, 1], "largest_force_eV_per_angstrom": 0.088, "relaxation_settled": true, "thickest_mixed_layer_angstrom": 1.1, "contact_atoms": 178, "contact_atoms_over_3.6_angstrom_from_the_semiconductors": 111, "structure_from_the_learned_potential": {"lattice_angstrom": [[0.0, 5.671, 0.0], [-20.049, 0.0, 0.0], [3.917, -0.252, 42.879]], "species": ["O", "O", "O", "O", "O", "O", "O", "O", "O", "O", "O", "O", "O", "O", "O", "O", "Co", "Co", "Co", "Co", "Co", "Co", "Co", "Co", "Co", "Co", "Co", "Co", "Co", "Co", "Co", "Co", "O", "O", "O", "O", "O", "O", "O", "O", "O", "O", "O", "O", "O", "O", "O", "O", "As", "Ga", "As", "Ga", "Ga", "As", "Ga", "Ga", "As", "As", "O", "Ga", "Ga", "As", "As", "As", "Ga", "Ga", "As", "Ga", "As", "As", "As", "As", "As", "Ga", "As", "Ga", "Ga", "Ga", "Ga", "Ga", "Ga", "Ga", "Ga", "Ga", "As", "As", "As", "As", "As", "Ga", "As", "Ga", "As", "Ga", "As", "Ga", "As", "Ga", "As", "Ga", "As", "Ga", "As", "Ga", "As", "Ga", "As", "Ga", "As", "Ga", "As", "Ga", "As", "Ga", "As", "Ga", "As", "Ga", "As", "Ga", "As", "Ga", "As", "Ga", "As", "Ga", "As", "Ga", "As", "Ga", "As", "Ga", "As", "Ga", "As", "Ga", "As", "Ga", "As", "Ga", "As", "Ga", "As", "Ga", "As", "Ga", "As", "Ga", "As", "Ga", "As", "Ga", "As", "Ga", "As", "Ga", "As", "Ga", "As", "As", "As", "As", "As", "As", "Ga", "Ga", "Ga", "Ga", "Ga", "Ga", "Ga", "Ga", "Ga", "As", "As", "As", "Ga", "As", "As", "O", "Ga", "Ga", "As", "Ga", "Ga", "Ga", "O", "O", "O", "O", "O", "O", "O", "O", "O", "O", "O", "O", "O", "O", "O", "O", "Co", "Co", "Co", "Co", "Co", "Co", "Co", "Co", "Co", "Co", "Co", "Co", "Co", "Co", "Co", "Co", "O", "O", "O", "O", "O", "O", "O", "O", "O", "O", "O", "O", "O", "O", "O", "O", "Pd", "Pd", "Pd", "Pd", "Pd", "Pd", "Pd", "Pd", "Pd", "Pd", "Pd", "Pd", "Pd", "Pd", "Pd", "Pd", "O", "O", "O", "O", "O", "O", "O", "O", "O", "O", "O", "O", "O", "O", "O", "O", "Co", "Co", "Co", "Co", "Co", "Co", "Co", "Co", "Co", "Co", "Co", "Co", "Co", "Co", "Co", "Co", "O", "O", "O", "O", "O", "O", "O", "O", "O", "O", "O", "O", "O", "O", "O", "O", "Pd", "Pd", "Pd", "Pd", "Pd", "Pd", "Pd", "Pd", "Pd", "Pd", "Pd", "Pd", "Pd", "Pd", "Pd", "Pd"], "cartesian_positions_angstrom": [[-10.349, 4.91, -17.78], [-12.884, 0.676, -17.78], [-2.841, 0.542, -17.798], [-12.877, 3.523, -17.763], [-10.337, 2.088, -17.761], [-0.319, 1.971, -17.764], [-2.827, 3.357, -17.775], [-0.308, 4.786, -17.759], [-5.369, 4.81, -17.742], [-15.417, 2.061, -17.707], [-5.337, 1.981, -17.726], [-7.817, 0.644, -17.707], [-15.397, 4.897, -17.698], [-17.863, 0.566, -17.69], [-7.832, 3.454, -17.701], [-17.866, 3.402, -17.678], [-11.243, 0.686, -16.881], [-1.196, 0.514, -16.875], [-8.707, 4.868, -16.835], [-13.688, 2.13, -16.827], [-3.649, 4.763, -16.852], [-13.721, 4.907, -16.823], [-3.684, 1.972, -16.833], [-11.184, 3.486, -16.825], [-18.762, 1.998, -16.785], [-1.153, 3.403, -16.812], [-8.701, 2.094, -16.788], [-6.164, 0.56, -16.789], [-16.234, 0.635, -16.758], [-18.731, 4.788, -16.774], [-6.133, 3.408, -16.756], [-16.184, 3.469, -16.734], [-12.039, 2.082, -15.911], [-9.553, 3.516, -15.897], [-9.615, 0.667, -15.892], [-2.012, 4.804, -15.91], [-19.648, 0.502, -15.875], [-12.058, 4.912, -15.879], [-4.455, 0.478, -15.881], [-4.477, 3.385, -15.87], [-14.519, 3.515, -15.841], [-19.586, 3.399, -15.845], [-14.492, 0.761, -15.825], [-2.011, 1.96, -15.835], [-7.062, 4.823, -15.751], [-17.171, 2.011, -15.686], [-16.968, 4.862, -15.689], [-6.891, 1.994, -15.7], [-9.81, 0.469, -14.111], [-12.139, 5.301, -14.046], [-2.015, 1.544, -14.016], [-19.895, 0.399, -14.014], [-4.199, 0.435, -14.015], [-14.235, 0.832, -13.966], [-7.57, 5.232, -13.951], [-16.346, 5.268, -13.918], [-17.742, 1.553, -13.872], [-6.329, 1.622, -13.866], [-9.599, 2.073, -13.527], [-14.083, 2.619, -12.149], [-2.008, 3.109, -12.15], [-19.997, 4.395, -12.182], [-4.055, 4.417, -12.183], [-12.063, 3.996, -12.032], [-9.94, 2.814, -11.881], [-18.068, 2.92, -11.877], [-16.016, 4.106, -11.883], [-5.988, 2.959, -11.821], [-7.971, 4.246, -11.788], [-1.995, 1.54, -10.155], [-14.024, 1.349, -10.048], [-18.074, 1.38, -10.001], [-10.056, 1.332, -9.976], [-0.048, 5.7, -10.082], [-5.939, 1.425, -9.952], [-3.941, 5.708, -10.078], [-12.066, 5.55, -10.06], [-16.03, 5.663, -9.97], [-7.977, 5.75, -9.9], [-1.997, 2.833, -8.034], [-14.034, 2.808, -8.026], [-18.07, 2.845, -8.006], [-10.04, 2.817, -8.008], [-5.97, 2.879, -7.976], [-0.02, 4.279, -8.061], [-3.968, 4.291, -8.055], [-12.038, 4.224, -8.016], [-16.044, 4.225, -8.007], [-8.014, 4.233, -7.992], [-12.029, 0.0, -6.015], [-14.034, 1.418, -6.015], [-8.019, 0.0, -6.015], [-10.024, 1.418, -6.015], [-4.01, 0.0, -6.015], [-6.015, 1.418, -6.015], [0.0, 0.0, -6.015], [-2.005, 1.418, -6.015], [-16.039, 0.0, -6.015], [-18.044, 1.418, -6.015], [-10.024, 2.835, -4.01], [-12.029, 4.253, -4.01], [-6.015, 2.835, -4.01], [-8.019, 4.253, -4.01], [-2.005, 2.835, -4.01], [-4.01, 4.253, -4.01], [-18.044, 2.835, -4.01], [0.0, 4.253, -4.01], [-14.034, 2.835, -4.01], [-16.039, 4.253, -4.01], [-8.019, 0.0, -2.005], [-10.024, 1.418, -2.005], [-4.01, 0.0, -2.005], [-6.015, 1.418, -2.005], [0.0, 0.0, -2.005], [-2.005, 1.418, -2.005], [-16.039, 0.0, -2.005], [-18.044, 1.418, -2.005], [-12.029, 0.0, -2.005], [-14.034, 1.418, -2.005], [-6.015, 2.835, 0.0], [-8.019, 4.253, 0.0], [-2.005, 2.835, 0.0], [-4.01, 4.253, 0.0], [-18.044, 2.835, 0.0], [0.0, 4.253, 0.0], [-14.034, 2.835, 0.0], [-16.039, 4.253, 0.0], [-10.024, 2.835, 0.0], [-12.029, 4.253, 0.0], [-4.01, 0.0, 2.005], [-6.015, 1.418, 2.005], [0.0, 0.0, 2.005], [-2.005, 1.418, 2.005], [-16.039, 0.0, 2.005], [-18.044, 1.418, 2.005], [-12.029, 0.0, 2.005], [-14.034, 1.418, 2.005], [-8.019, 0.0, 2.005], [-10.024, 1.418, 2.005], [-2.005, 2.835, 4.01], [-4.01, 4.253, 4.01], [-18.044, 2.835, 4.01], [0.0, 4.253, 4.01], [-14.034, 2.835, 4.01], [-16.039, 4.253, 4.01], [-10.024, 2.835, 4.01], [-12.029, 4.253, 4.01], [-6.015, 2.835, 4.01], [-8.019, 4.253, 4.01], [0.0, 0.0, 6.015], [-2.005, 1.418, 6.015], [-16.039, 0.0, 6.015], [-18.044, 1.418, 6.015], [-12.029, 0.0, 6.015], [-14.034, 1.418, 6.015], [-8.019, 0.0, 6.015], [-10.024, 1.418, 6.015], [-4.01, 0.0, 6.015], [-6.015, 1.418, 6.015], [-3.991, 4.264, 7.954], [-16.054, 4.158, 7.954], [-12.054, 4.237, 8.018], [-8.039, 4.33, 8.108], [-20.029, 4.298, 8.118], [-6.019, 2.878, 7.99], [-10.051, 2.855, 7.987], [-2.017, 2.836, 8.054], [-18.042, 2.78, 8.05], [-14.016, 2.754, 8.077], [-19.945, 0.438, 9.815], [-16.228, 5.476, 9.968], [-3.952, 5.556, 10.008], [-8.063, 0.391, 10.043], [-14.033, 0.996, 10.006], [-5.89, 1.434, 9.986], [-10.193, 1.542, 10.042], [-11.788, 5.329, 10.226], [-2.032, 1.517, 10.182], [-17.899, 1.641, 10.235], [-4.053, 4.015, 11.102], [-10.512, 3.527, 11.505], [-5.731, 3.243, 11.56], [-8.047, 4.234, 11.575], [-17.004, 3.921, 11.778], [-2.477, 3.166, 12.087], [-14.587, 1.683, 12.194], [-15.647, 3.081, 13.102], [-18.042, 4.53, 13.25], [-0.728, 3.191, 13.252], [-15.536, 0.419, 13.318], [-10.596, 3.216, 13.361], [-3.074, 1.841, 13.354], [-18.098, 1.766, 13.335], [-8.066, 4.614, 13.391], [-13.143, 1.803, 13.387], [-2.998, 4.531, 13.392], [-5.573, 3.17, 13.41], [-10.597, 0.362, 13.416], [-0.581, 0.345, 13.378], [-5.6, 0.338, 13.41], [-8.089, 1.78, 13.421], [-13.089, 4.643, 13.445], [-18.949, 3.161, 14.246], [-18.963, 0.356, 14.248], [-3.939, 0.348, 14.314], [-11.424, 1.769, 14.332], [-8.954, 0.384, 14.338], [-16.488, 1.763, 14.312], [-1.404, 1.748, 14.323], [-11.437, 4.644, 14.353], [-6.443, 1.74, 14.349], [-16.433, 4.617, 14.334], [-8.918, 3.174, 14.365], [-1.386, 4.617, 14.347], [-6.401, 4.624, 14.372], [-13.911, 3.244, 14.382], [-13.916, 0.357, 14.406], [-3.906, 3.184, 14.412], [-19.776, 1.757, 15.202], [-17.308, 3.2, 15.215], [-19.764, 4.593, 15.212], [-17.278, 0.339, 15.227], [-9.787, 1.782, 15.267], [-7.266, 0.35, 15.285], [-12.289, 3.207, 15.293], [-9.769, 4.613, 15.289], [-4.752, 4.624, 15.286], [-4.753, 1.745, 15.284], [-14.808, 1.811, 15.286], [-2.243, 0.353, 15.272], [-14.796, 4.622, 15.291], [-12.256, 0.378, 15.304], [-7.271, 3.182, 15.298], [-2.241, 3.178, 15.307], [-4.746, 1.757, 17.277], [-4.751, 4.614, 17.282], [-2.244, 0.349, 17.261], [-19.782, 1.754, 17.22], [-2.248, 3.179, 17.282], [-19.78, 4.594, 17.219], [-17.274, 0.341, 17.236], [-14.79, 1.783, 17.278], [-17.296, 3.183, 17.233], [-14.782, 4.609, 17.288], [-12.267, 0.365, 17.298], [-9.779, 1.776, 17.275], [-12.292, 3.196, 17.289], [-9.771, 4.613, 17.277], [-7.258, 0.354, 17.276], [-7.268, 3.186, 17.28], [-4.746, 1.773, 19.274], [-4.747, 4.606, 19.274], [-2.252, 0.348, 19.265], [-19.794, 1.76, 19.227], [-2.252, 3.183, 19.273], [-19.794, 4.595, 19.23], [-17.275, 0.342, 19.234], [-14.771, 1.763, 19.276], [-17.276, 3.176, 19.232], [-14.77, 4.6, 19.28], [-12.279, 0.352, 19.293], [-9.774, 1.775, 19.269], [-12.279, 3.188, 19.288], [-9.774, 4.61, 19.273], [-7.256, 0.358, 19.265], [-7.256, 3.193, 19.268], [-5.594, 3.19, 20.21], [-5.594, 0.356, 20.209], [-3.088, 1.766, 20.217], [-0.582, 3.179, 20.187], [-3.088, 4.602, 20.216], [-0.583, 0.343, 20.184], [-18.128, 1.759, 20.17], [-15.624, 3.179, 20.204], [-18.128, 4.594, 20.171], [-15.624, 0.345, 20.205], [-13.12, 1.769, 20.232], [-10.614, 3.192, 20.219], [-13.12, 4.604, 20.234], [-10.614, 0.357, 20.22], [-8.104, 1.776, 20.202], [-8.104, 4.611, 20.202], [-6.441, 4.612, 21.138], [-6.441, 1.776, 21.144], [-3.931, 3.188, 21.164], [-1.416, 4.598, 21.14], [-3.932, 0.352, 21.163], [-1.415, 1.761, 21.144], [-18.966, 3.176, 21.113], [-16.476, 4.597, 21.132], [-18.966, 0.341, 21.108], [-16.476, 1.761, 21.13], [-13.97, 3.185, 21.176], [-11.452, 4.611, 21.173], [-13.968, 0.351, 21.176], [-11.453, 1.776, 21.17], [-8.946, 3.196, 21.141], [-8.945, 0.362, 21.138], [-3.913, 0.368, 23.163], [-3.929, 3.192, 23.163], [-1.438, 4.577, 23.136], [-18.965, 0.314, 23.1], [-1.417, 1.747, 23.14], [-18.966, 3.141, 23.11], [-16.457, 4.565, 23.122], [-13.951, 0.333, 23.178], [-16.456, 1.74, 23.124], [-13.964, 3.168, 23.181], [-11.467, 4.622, 23.169], [-8.949, 0.392, 23.121], [-11.476, 1.79, 23.167], [-8.959, 3.231, 23.128], [-6.431, 4.631, 23.122], [-6.425, 1.804, 23.128]]}, "structure_relaxed_in_r2scan": {"lattice_angstrom": [[0.0, 5.671, 0.0], [-20.049, 0.0, 0.0], [3.919, -0.254, 42.895]], "species": ["O", "O", "O", "O", "O", "O", "O", "O", "O", "O", "O", "O", "O", "O", "O", "O", "Co", "Co", "Co", "Co", "Co", "Co", "Co", "Co", "Co", "Co", "Co", "Co", "Co", "Co", "Co", "Co", "O", "O", "O", "O", "O", "O", "O", "O", "O", "O", "O", "O", "O", "O", "O", "O", "As", "Ga", "As", "Ga", "Ga", "As", "Ga", "Ga", "As", "As", "O", "Ga", "Ga", "As", "As", "As", "Ga", "Ga", "As", "Ga", "As", "As", "As", "As", "As", "Ga", "As", "Ga", "Ga", "Ga", "Ga", "Ga", "Ga", "Ga", "Ga", "Ga", "As", "As", "As", "As", "As", "Ga", "As", "Ga", "As", "Ga", "As", "Ga", "As", "Ga", "As", "Ga", "As", "Ga", "As", "Ga", "As", "Ga", "As", "Ga", "As", "Ga", "As", "Ga", "As", "Ga", "As", "Ga", "As", "Ga", "As", "Ga", "As", "Ga", "As", "Ga", "As", "Ga", "As", "Ga", "As", "Ga", "As", "Ga", "As", "Ga", "As", "Ga", "As", "Ga", "As", "Ga", "As", "Ga", "As", "Ga", "As", "Ga", "As", "Ga", "As", "Ga", "As", "Ga", "As", "Ga", "As", "Ga", "As", "Ga", "As", "As", "As", "As", "As", "As", "Ga", "Ga", "Ga", "Ga", "Ga", "Ga", "Ga", "Ga", "Ga", "As", "As", "As", "Ga", "As", "As", "O", "Ga", "Ga", "As", "Ga", "Ga", "Ga", "O", "O", "O", "O", "O", "O", "O", "O", "O", "O", "O", "O", "O", "O", "O", "O", "Co", "Co", "Co", "Co", "Co", "Co", "Co", "Co", "Co", "Co", "Co", "Co", "Co", "Co", "Co", "Co", "O", "O", "O", "O", "O", "O", "O", "O", "O", "O", "O", "O", "O", "O", "O", "O", "Pd", "Pd", "Pd", "Pd", "Pd", "Pd", "Pd", "Pd", "Pd", "Pd", "Pd", "Pd", "Pd", "Pd", "Pd", "Pd", "O", "O", "O", "O", "O", "O", "O", "O", "O", "O", "O", "O", "O", "O", "O", "O", "Co", "Co", "Co", "Co", "Co", "Co", "Co", "Co", "Co", "Co", "Co", "Co", "Co", "Co", "Co", "Co", "O", "O", "O", "O", "O", "O", "O", "O", "O", "O", "O", "O", "O", "O", "O", "O", "Pd", "Pd", "Pd", "Pd", "Pd", "Pd", "Pd", "Pd", "Pd", "Pd", "Pd", "Pd", "Pd", "Pd", "Pd", "Pd"], "cartesian_positions_angstrom": [[-10.349, 4.911, -17.78], [-12.894, 0.674, -17.775], [-2.844, 0.549, -17.79], [-12.886, 3.524, -17.769], [-10.345, 2.091, -17.776], [-0.326, 1.975, -17.76], [-2.831, 3.358, -17.773], [-0.317, 4.786, -17.771], [-5.373, 4.811, -17.749], [-15.427, 2.066, -17.701], [-5.338, 1.983, -17.734], [-7.82, 0.652, -17.703], [-15.39, 4.904, -17.699], [-17.868, 0.57, -17.682], [-7.827, 3.458, -17.713], [-17.867, 3.41, -17.676], [-11.244, 0.692, -16.885], [-1.199, 0.514, -16.873], [-8.708, 4.866, -16.834], [-13.692, 2.133, -16.826], [-3.652, 4.764, -16.851], [-13.718, 4.906, -16.815], [-3.687, 1.978, -16.827], [-11.185, 3.483, -16.831], [-18.762, 2.008, -16.78], [-1.156, 3.407, -16.809], [-8.699, 2.106, -16.789], [-6.168, 0.565, -16.789], [-16.235, 0.643, -16.746], [-18.74, 4.789, -16.773], [-6.132, 3.406, -16.758], [-16.181, 3.474, -16.721], [-12.046, 2.076, -15.898], [-9.549, 3.518, -15.884], [-9.62, 0.68, -15.887], [-2.013, 4.804, -15.891], [-19.654, 0.504, -15.864], [-12.053, 4.91, -15.863], [-4.464, 0.479, -15.87], [-4.489, 3.383, -15.85], [-14.524, 3.515, -15.815], [-19.592, 3.405, -15.829], [-14.492, 0.774, -15.802], [-2.016, 1.963, -15.81], [-7.064, 4.825, -15.738], [-17.17, 2.015, -15.674], [-16.967, 4.863, -15.669], [-6.908, 2.002, -15.706], [-9.804, 0.489, -14.109], [-12.107, 5.319, -14.047], [-2.022, 1.517, -14.014], [-19.896, 0.394, -14.015], [-4.22, 0.451, -14.015], [-14.218, 0.8, -13.956], [-7.583, 5.216, -13.96], [-16.353, 5.278, -13.924], [-17.757, 1.553, -13.868], [-6.346, 1.613, -13.864], [-9.587, 2.084, -13.501], [-14.089, 2.629, -12.171], [-2.009, 3.119, -12.17], [-19.994, 4.406, -12.149], [-4.058, 4.429, -12.158], [-12.068, 4.002, -12.022], [-9.942, 2.825, -11.87], [-18.079, 2.916, -11.875], [-16.024, 4.107, -11.875], [-5.964, 2.934, -11.826], [-7.953, 4.226, -11.784], [-1.996, 1.54, -10.165], [-14.024, 1.35, -10.061], [-18.065, 1.381, -9.993], [-10.056, 1.332, -9.971], [-0.045, 5.708, -10.068], [-5.942, 1.422, -9.939], [-3.946, 5.709, -10.065], [-12.068, 5.55, -10.065], [-16.028, 5.662, -9.98], [-7.975, 5.747, -9.917], [-1.997, 2.827, -8.043], [-14.031, 2.805, -8.039], [-18.066, 2.841, -8.01], [-10.039, 2.816, -8.01], [-5.975, 2.878, -7.978], [-0.018, 4.277, -8.054], [-3.968, 4.287, -8.047], [-12.038, 4.226, -8.016], [-16.041, 4.227, -8.006], [-8.017, 4.236, -7.997], [-12.029, 0.0, -6.015], [-14.034, 1.418, -6.015], [-8.019, 0.0, -6.015], [-10.024, 1.418, -6.015], [-4.01, 0.0, -6.015], [-6.015, 1.418, -6.015], [0.0, 0.0, -6.015], [-2.005, 1.418, -6.015], [-16.039, 0.0, -6.015], [-18.044, 1.418, -6.015], [-10.024, 2.835, -4.01], [-12.029, 4.253, -4.01], [-6.015, 2.835, -4.01], [-8.019, 4.253, -4.01], [-2.005, 2.835, -4.01], [-4.01, 4.253, -4.01], [-18.044, 2.835, -4.01], [0.0, 4.253, -4.01], [-14.034, 2.835, -4.01], [-16.039, 4.253, -4.01], [-8.019, 0.0, -2.005], [-10.024, 1.418, -2.005], [-4.01, 0.0, -2.005], [-6.015, 1.418, -2.005], [0.0, 0.0, -2.005], [-2.005, 1.418, -2.005], [-16.039, 0.0, -2.005], [-18.044, 1.418, -2.005], [-12.029, 0.0, -2.005], [-14.034, 1.418, -2.005], [-6.015, 2.835, 0.0], [-8.019, 4.253, 0.0], [-2.005, 2.835, 0.0], [-4.01, 4.253, 0.0], [-18.044, 2.835, 0.0], [0.0, 4.253, 0.0], [-14.034, 2.835, 0.0], [-16.039, 4.253, 0.0], [-10.024, 2.835, 0.0], [-12.029, 4.253, 0.0], [-4.01, 0.0, 2.005], [-6.015, 1.418, 2.005], [0.0, 0.0, 2.005], [-2.005, 1.418, 2.005], [-16.039, 0.0, 2.005], [-18.044, 1.418, 2.005], [-12.029, 0.0, 2.005], [-14.034, 1.418, 2.005], [-8.019, 0.0, 2.005], [-10.024, 1.418, 2.005], [-2.005, 2.835, 4.01], [-4.01, 4.253, 4.01], [-18.044, 2.835, 4.01], [0.0, 4.253, 4.01], [-14.034, 2.835, 4.01], [-16.039, 4.253, 4.01], [-10.024, 2.835, 4.01], [-12.029, 4.253, 4.01], [-6.015, 2.835, 4.01], [-8.019, 4.253, 4.01], [0.0, 0.0, 6.015], [-2.005, 1.418, 6.015], [-16.039, 0.0, 6.015], [-18.044, 1.418, 6.015], [-12.029, 0.0, 6.015], [-14.034, 1.418, 6.015], [-8.019, 0.0, 6.015], [-10.024, 1.418, 6.015], [-4.01, 0.0, 6.015], [-6.015, 1.418, 6.015], [-3.991, 4.261, 7.945], [-16.05, 4.169, 7.947], [-12.059, 4.246, 8.004], [-8.036, 4.343, 8.095], [-20.036, 4.312, 8.117], [-6.026, 2.876, 7.998], [-10.048, 2.866, 7.987], [-2.015, 2.839, 8.048], [-18.045, 2.798, 8.044], [-14.016, 2.752, 8.089], [-19.958, 0.47, 9.849], [-16.233, 5.46, 9.996], [-3.971, 5.562, 10.006], [-8.067, 0.394, 10.077], [-14.027, 0.989, 9.987], [-5.892, 1.443, 9.983], [-10.195, 1.554, 10.026], [-11.783, 5.331, 10.244], [-2.055, 1.531, 10.167], [-17.886, 1.649, 10.215], [-4.047, 4.01, 11.07], [-10.518, 3.533, 11.507], [-5.725, 3.252, 11.563], [-8.041, 4.215, 11.576], [-17.021, 3.852, 11.765], [-2.47, 3.174, 12.075], [-14.575, 1.68, 12.167], [-15.666, 3.071, 13.051], [-18.035, 4.527, 13.227], [-0.732, 3.2, 13.229], [-15.531, 0.424, 13.3], [-10.595, 3.215, 13.352], [-3.07, 1.846, 13.333], [-18.093, 1.773, 13.312], [-8.063, 4.61, 13.382], [-13.15, 1.809, 13.369], [-2.99, 4.535, 13.377], [-5.561, 3.175, 13.402], [-10.595, 0.366, 13.392], [-0.575, 0.345, 13.338], [-5.587, 0.336, 13.39], [-8.086, 1.776, 13.402], [-13.097, 4.648, 13.42], [-18.943, 3.161, 14.242], [-18.964, 0.36, 14.237], [-3.934, 0.351, 14.307], [-11.422, 1.767, 14.329], [-8.953, 0.386, 14.336], [-16.486, 1.764, 14.3], [-1.398, 1.751, 14.31], [-11.437, 4.649, 14.35], [-6.439, 1.737, 14.348], [-16.429, 4.618, 14.32], [-8.914, 3.17, 14.363], [-1.38, 4.62, 14.336], [-6.393, 4.627, 14.37], [-13.907, 3.254, 14.376], [-13.917, 0.361, 14.396], [-3.895, 3.185, 14.402], [-19.774, 1.76, 15.204], [-17.304, 3.201, 15.213], [-19.754, 4.595, 15.204], [-17.276, 0.339, 15.224], [-9.788, 1.779, 15.278], [-7.263, 0.347, 15.286], [-12.287, 3.206, 15.289], [-9.768, 4.613, 15.282], [-4.739, 4.627, 15.289], [-4.744, 1.744, 15.281], [-14.807, 1.818, 15.273], [-2.232, 0.357, 15.264], [-14.795, 4.628, 15.286], [-12.258, 0.381, 15.304], [-7.268, 3.182, 15.291], [-2.231, 3.176, 15.295], [-4.74, 1.758, 17.277], [-4.744, 4.618, 17.284], [-2.238, 0.354, 17.258], [-19.778, 1.758, 17.222], [-2.246, 3.181, 17.276], [-19.772, 4.598, 17.218], [-17.267, 0.34, 17.236], [-14.795, 1.789, 17.273], [-17.296, 3.187, 17.234], [-14.785, 4.616, 17.287], [-12.267, 0.369, 17.299], [-9.786, 1.778, 17.28], [-12.299, 3.2, 17.288], [-9.775, 4.614, 17.275], [-7.253, 0.355, 17.277], [-7.27, 3.187, 17.278], [-4.748, 1.775, 19.274], [-4.748, 4.608, 19.276], [-2.25, 0.35, 19.262], [-19.792, 1.763, 19.229], [-2.25, 3.185, 19.27], [-19.792, 4.597, 19.228], [-17.277, 0.345, 19.237], [-14.773, 1.767, 19.275], [-17.279, 3.178, 19.236], [-14.772, 4.602, 19.279], [-12.28, 0.355, 19.294], [-9.778, 1.778, 19.275], [-12.282, 3.192, 19.289], [-9.777, 4.612, 19.276], [-7.258, 0.36, 19.269], [-7.259, 3.195, 19.27], [-5.594, 3.192, 20.211], [-5.593, 0.357, 20.212], [-3.086, 1.768, 20.215], [-0.581, 3.182, 20.187], [-3.086, 4.605, 20.215], [-0.581, 0.345, 20.185], [-18.127, 1.762, 20.178], [-15.623, 3.182, 20.207], [-18.128, 4.597, 20.176], [-15.622, 0.349, 20.208], [-13.121, 1.772, 20.235], [-10.616, 3.195, 20.223], [-13.12, 4.607, 20.237], [-10.614, 0.359, 20.225], [-8.105, 1.778, 20.206], [-8.105, 4.613, 20.207], [-6.44, 4.613, 21.143], [-6.44, 1.776, 21.144], [-3.929, 3.188, 21.164], [-1.415, 4.599, 21.143], [-3.928, 0.353, 21.165], [-1.414, 1.762, 21.145], [-18.966, 3.178, 21.121], [-16.474, 4.599, 21.135], [-18.966, 0.341, 21.117], [-16.474, 1.762, 21.138], [-13.97, 3.187, 21.181], [-11.455, 4.612, 21.178], [-13.968, 0.352, 21.181], [-11.456, 1.778, 21.178], [-8.948, 3.197, 21.148], [-8.946, 0.363, 21.146], [-3.908, 0.372, 23.168], [-3.93, 3.195, 23.161], [-1.439, 4.579, 23.14], [-18.966, 0.316, 23.112], [-1.418, 1.748, 23.143], [-18.971, 3.143, 23.119], [-16.456, 4.568, 23.126], [-13.95, 0.336, 23.187], [-16.456, 1.743, 23.135], [-13.967, 3.174, 23.188], [-11.465, 4.628, 23.177], [-8.954, 0.394, 23.132], [-11.486, 1.794, 23.178], [-8.966, 3.234, 23.135], [-6.428, 4.633, 23.129], [-6.432, 1.806, 23.13]]}}, {"contact_face": "(0001)", "contact_strains_percent": [5.4, -6.4], "area_angstrom2": 68.2, "formula": "As37Co30Ga39O62Pd20", "electron_barrier_eV": 0.26, "hole_barrier_eV": 0.97, "interface_energy_J_per_m2": -1.69, "k_mesh": [6, 2, 1], "largest_force_eV_per_angstrom": 0.069, "relaxation_settled": true, "thickest_mixed_layer_angstrom": 0.7, "contact_atoms": 112, "contact_atoms_over_3.6_angstrom_from_the_semiconductors": 71, "structure_from_the_learned_potential": {"lattice_angstrom": [[0.0, 5.671, 0.0], [-12.029, 0.0, 0.0], [2.424, -1.331, 41.041]], "species": ["O", "O", "O", "O", "O", "O", "O", "O", "O", "O", "Co", "Co", "Co", "Co", "Co", "Co", "Co", "Co", "Co", "Co", "O", "O", "O", "O", "O", "O", "O", "O", "O", "O", "Ga", "Ga", "As", "As", "Ga", "O", "As", "As", "As", "Ga", "Ga", "Ga", "Ga", "Ga", "Ga", "As", "As", "As", "Ga", "As", "Ga", "As", "Ga", "As", "Ga", "As", "Ga", "As", "Ga", "As", "Ga", "As", "Ga", "As", "Ga", "As", "Ga", "As", "Ga", "As", "Ga", "As", "Ga", "As", "Ga", "As", "Ga", "As", "Ga", "As", "Ga", "As", "Ga", "As", "Ga", "As", "Ga", "As", "Ga", "As", "As", "As", "As", "Ga", "Ga", "Ga", "Ga", "Ga", "Ga", "As", "As", "As", "O", "Ga", "As", "As", "Ga", "Ga", "O", "O", "O", "O", "O", "O", "O", "O", "O", "O", "Co", "Co", "Co", "Co", "Co", "Co", "Co", "Co", "Co", "Co", "O", "O", "O", "O", "O", "O", "O", "O", "O", "O", "Pd", "Pd", "Pd", "Pd", "Pd", "Pd", "Pd", "Pd", "Pd", "Pd", "O", "O", "O", "O", "O", "O", "O", "O", "O", "O", "Co", "Co", "Co", "Co", "Co", "Co", "Co", "Co", "Co", "Co", "O", "O", "O", "O", "O", "O", "O", "O", "O", "O", "Pd", "Pd", "Pd", "Pd", "Pd", "Pd", "Pd", "Pd", "Pd", "Pd"], "cartesian_positions_angstrom": [[-9.232, 1.744, -15.599], [-9.234, 4.585, -15.602], [-11.661, 2.9, -15.583], [-11.65, 5.739, -15.578], [-6.828, 3.453, -15.58], [-2.033, 4.055, -15.54], [-6.821, 0.6, -15.566], [-4.418, 2.333, -15.536], [-2.036, 1.233, -15.526], [-4.424, 5.174, -15.522], [-8.433, 3.176, -14.657], [-10.808, 4.388, -14.65], [-10.869, 1.492, -14.625], [-1.211, 2.658, -14.597], [-6.049, 2.043, -14.606], [-8.454, 0.393, -14.614], [-1.234, 5.543, -14.583], [-3.604, 3.82, -14.566], [-6.013, 4.93, -14.584], [-3.653, 0.939, -14.53], [-10.04, 2.941, -13.674], [-10.044, 5.818, -13.669], [-0.409, 1.313, -13.638], [-7.654, 1.84, -13.654], [-5.25, 0.708, -13.608], [-2.803, 5.262, -13.598], [-0.362, 4.186, -13.613], [-5.265, 3.477, -13.581], [-7.675, 4.658, -13.598], [-2.796, 2.468, -13.517], [-9.983, 3.001, -11.827], [-5.612, 3.185, -11.774], [-7.834, 4.269, -11.798], [-0.229, 4.056, -11.782], [-2.461, 2.996, -11.748], [-3.984, 4.023, -11.202], [-5.858, 1.416, -10.084], [-10.016, 1.434, -10.031], [-2.132, 1.351, -10.011], [-0.051, 5.812, -10.104], [-7.942, 5.873, -10.009], [-3.997, 5.466, -9.966], [-5.99, 2.797, -8.025], [-2.014, 2.808, -8.009], [-10.031, 2.882, -8.013], [-0.023, 4.285, -8.1], [-7.984, 4.276, -8.087], [-4.013, 4.201, -7.923], [0.0, 0.0, -6.015], [-2.005, 1.418, -6.015], [-8.019, 0.0, -6.015], [-10.024, 1.418, -6.015], [-4.01, 0.0, -6.015], [-6.015, 1.418, -6.015], [-10.024, 2.835, -4.01], [0.0, 4.253, -4.01], [-6.015, 2.835, -4.01], [-8.019, 4.253, -4.01], [-2.005, 2.835, -4.01], [-4.01, 4.253, -4.01], [-8.019, 0.0, -2.005], [-10.024, 1.418, -2.005], [-4.01, 0.0, -2.005], [-6.015, 1.418, -2.005], [0.0, 0.0, -2.005], [-2.005, 1.418, -2.005], [-6.015, 2.835, 0.0], [-8.019, 4.253, 0.0], [-2.005, 2.835, 0.0], [-4.01, 4.253, 0.0], [-10.024, 2.835, 0.0], [-12.029, 4.253, 0.0], [-4.01, 0.0, 2.005], [-6.015, 1.418, 2.005], [0.0, 0.0, 2.005], [-2.005, 1.418, 2.005], [-8.019, 0.0, 2.005], [-10.024, 1.418, 2.005], [-2.005, 2.835, 4.01], [-4.01, 4.253, 4.01], [-10.024, 2.835, 4.01], [-12.029, 4.253, 4.01], [-6.015, 2.835, 4.01], [-8.019, 4.253, 4.01], [0.0, 0.0, 6.015], [-2.005, 1.418, 6.015], [-8.019, 0.0, 6.015], [-10.024, 1.418, 6.015], [-4.01, 0.0, 6.015], [-6.015, 1.418, 6.015], [-4.018, 4.2, 7.924], [-7.991, 4.275, 8.088], [-0.027, 4.282, 8.099], [-10.035, 2.879, 8.014], [-2.02, 2.81, 8.006], [-5.996, 2.796, 8.023], [-4.002, 5.453, 9.973], [-7.957, 5.875, 10.009], [-0.062, 5.812, 10.096], [-2.142, 1.349, 10.008], [-10.03, 1.439, 10.038], [-5.864, 1.405, 10.076], [-3.984, 4.007, 11.206], [-2.47, 2.976, 11.756], [-0.251, 4.072, 11.795], [-7.84, 4.262, 11.786], [-5.622, 3.162, 11.767], [-10.014, 3.02, 11.821], [-2.783, 2.521, 13.543], [-7.657, 4.717, 13.571], [-5.271, 3.527, 13.562], [-0.348, 4.256, 13.621], [-5.202, 0.78, 13.589], [-2.769, 5.314, 13.605], [-0.374, 1.372, 13.649], [-7.621, 1.898, 13.633], [-10.012, 5.87, 13.659], [-10.034, 3.005, 13.671], [-4.383, 5.09, 14.533], [-1.984, 1.101, 14.57], [-6.775, 0.549, 14.56], [-4.417, 2.198, 14.568], [-11.589, 5.7, 14.618], [-2.008, 3.975, 14.608], [-9.198, 1.634, 14.625], [-6.84, 3.326, 14.616], [-9.239, 4.507, 14.635], [-11.643, 2.791, 14.651], [-3.609, 0.842, 15.523], [-3.599, 3.696, 15.527], [-5.992, 4.814, 15.527], [-6.002, 1.97, 15.539], [-1.204, 5.419, 15.57], [-8.394, 0.263, 15.565], [-1.214, 2.578, 15.575], [-10.824, 1.44, 15.593], [-10.815, 4.286, 15.6], [-8.416, 3.115, 15.588], [-6.01, 1.992, 17.544], [-6.001, 4.835, 17.526], [-8.414, 3.134, 17.57], [-8.414, 0.292, 17.558], [-10.815, 4.29, 17.584], [-1.197, 2.584, 17.57], [-10.827, 1.446, 17.586], [-1.2, 5.423, 17.568], [-3.595, 3.71, 17.533], [-3.608, 0.862, 17.535], [-6.01, 2.019, 19.535], [-6.01, 4.854, 19.529], [-8.422, 3.155, 19.557], [-8.423, 0.32, 19.551], [-10.827, 4.295, 19.575], [-1.193, 2.595, 19.569], [-10.826, 1.46, 19.576], [-1.193, 5.429, 19.567], [-3.597, 3.723, 19.539], [-3.597, 0.888, 19.539], [-5.206, 0.639, 20.5], [-5.206, 3.476, 20.499], [-7.614, 1.775, 20.508], [-7.613, 4.61, 20.507], [-10.022, 2.914, 20.532], [-0.399, 1.214, 20.54], [-10.022, 5.749, 20.531], [-0.399, 4.049, 20.54], [-2.803, 2.344, 20.519], [-2.803, 5.18, 20.52], [-4.411, 4.93, 21.472], [-4.411, 2.095, 21.47], [-6.808, 0.395, 21.464], [-6.808, 3.23, 21.463], [-9.211, 1.534, 21.484], [-11.624, 5.507, 21.509], [-9.211, 4.37, 21.484], [-11.624, 2.671, 21.506], [-2.009, 0.967, 21.499], [-2.008, 3.802, 21.5], [-6.815, 3.243, 23.452], [-6.804, 0.405, 23.453], [-9.216, 4.387, 23.472], [-9.226, 1.549, 23.474], [-11.621, 5.536, 23.508], [-2.003, 3.824, 23.502], [-11.633, 2.696, 23.502], [-2.0, 0.982, 23.505], [-4.403, 4.934, 23.471], [-4.408, 2.108, 23.468]]}, "structure_relaxed_in_r2scan": {"lattice_angstrom": [[0.0, 5.671, 0.0], [-12.029, 0.0, 0.0], [2.43, -1.304, 41.062]], "species": ["O", "O", "O", "O", "O", "O", "O", "O", "O", "O", "Co", "Co", "Co", "Co", "Co", "Co", "Co", "Co", "Co", "Co", "O", "O", "O", "O", "O", "O", "O", "O", "O", "O", "Ga", "Ga", "As", "As", "Ga", "O", "As", "As", "As", "Ga", "Ga", "Ga", "Ga", "Ga", "Ga", "As", "As", "As", "Ga", "As", "Ga", "As", "Ga", "As", "Ga", "As", "Ga", "As", "Ga", "As", "Ga", "As", "Ga", "As", "Ga", "As", "Ga", "As", "Ga", "As", "Ga", "As", "Ga", "As", "Ga", "As", "Ga", "As", "Ga", "As", "Ga", "As", "Ga", "As", "Ga", "As", "Ga", "As", "Ga", "As", "As", "As", "As", "Ga", "Ga", "Ga", "Ga", "Ga", "Ga", "As", "As", "As", "O", "Ga", "As", "As", "Ga", "Ga", "O", "O", "O", "O", "O", "O", "O", "O", "O", "O", "Co", "Co", "Co", "Co", "Co", "Co", "Co", "Co", "Co", "Co", "O", "O", "O", "O", "O", "O", "O", "O", "O", "O", "Pd", "Pd", "Pd", "Pd", "Pd", "Pd", "Pd", "Pd", "Pd", "Pd", "O", "O", "O", "O", "O", "O", "O", "O", "O", "O", "Co", "Co", "Co", "Co", "Co", "Co", "Co", "Co", "Co", "Co", "O", "O", "O", "O", "O", "O", "O", "O", "O", "O", "Pd", "Pd", "Pd", "Pd", "Pd", "Pd", "Pd", "Pd", "Pd", "Pd"], "cartesian_positions_angstrom": [[-9.226, 1.734, -15.604], [-9.23, 4.577, -15.599], [-11.662, 2.888, -15.577], [-11.646, 5.73, -15.581], [-6.828, 3.446, -15.57], [-2.029, 4.04, -15.536], [-6.819, 0.592, -15.563], [-4.416, 2.319, -15.53], [-2.032, 1.218, -15.53], [-4.423, 5.159, -15.526], [-8.434, 3.17, -14.652], [-10.809, 4.386, -14.644], [-10.867, 1.48, -14.622], [-1.21, 2.647, -14.591], [-6.05, 2.035, -14.599], [-8.454, 0.388, -14.608], [-1.23, 5.534, -14.58], [-3.602, 3.815, -14.562], [-6.012, 4.93, -14.576], [-3.651, 0.926, -14.53], [-10.041, 2.933, -13.662], [-10.044, 5.807, -13.646], [-0.407, 1.299, -13.62], [-7.659, 1.832, -13.636], [-5.251, 0.703, -13.589], [-2.799, 5.246, -13.577], [-0.361, 4.182, -13.598], [-5.266, 3.471, -13.562], [-7.682, 4.655, -13.576], [-2.797, 2.464, -13.499], [-9.98, 2.983, -11.824], [-5.617, 3.19, -11.771], [-7.84, 4.247, -11.787], [-0.225, 4.034, -11.767], [-2.473, 3.028, -11.757], [-3.996, 4.015, -11.158], [-5.862, 1.424, -10.075], [-10.025, 1.438, -9.992], [-2.135, 1.372, -10.007], [-0.059, 5.819, -10.127], [-7.951, 5.882, -10.028], [-3.998, 5.481, -9.963], [-5.992, 2.802, -8.028], [-2.015, 2.811, -8.013], [-10.035, 2.898, -8.014], [-0.031, 4.297, -8.097], [-7.983, 4.285, -8.084], [-4.013, 4.205, -7.916], [0.0, 0.0, -6.015], [-2.005, 1.418, -6.015], [-8.019, 0.0, -6.015], [-10.024, 1.418, -6.015], [-4.01, 0.0, -6.015], [-6.015, 1.418, -6.015], [-10.024, 2.835, -4.01], [0.0, 4.253, -4.01], [-6.015, 2.835, -4.01], [-8.019, 4.253, -4.01], [-2.005, 2.835, -4.01], [-4.01, 4.253, -4.01], [-8.019, 0.0, -2.005], [-10.024, 1.418, -2.005], [-4.01, 0.0, -2.005], [-6.015, 1.418, -2.005], [0.0, 0.0, -2.005], [-2.005, 1.418, -2.005], [-6.015, 2.835, 0.0], [-8.019, 4.253, 0.0], [-2.005, 2.835, 0.0], [-4.01, 4.253, 0.0], [-10.024, 2.835, 0.0], [-12.029, 4.253, 0.0], [-4.01, 0.0, 2.005], [-6.015, 1.418, 2.005], [0.0, 0.0, 2.005], [-2.005, 1.418, 2.005], [-8.019, 0.0, 2.005], [-10.024, 1.418, 2.005], [-2.005, 2.835, 4.01], [-4.01, 4.253, 4.01], [-10.024, 2.835, 4.01], [-12.029, 4.253, 4.01], [-6.015, 2.835, 4.01], [-8.019, 4.253, 4.01], [0.0, 0.0, 6.015], [-2.005, 1.418, 6.015], [-8.019, 0.0, 6.015], [-10.024, 1.418, 6.015], [-4.01, 0.0, 6.015], [-6.015, 1.418, 6.015], [-4.012, 4.202, 7.917], [-7.987, 4.282, 8.08], [-0.032, 4.295, 8.097], [-10.037, 2.894, 8.014], [-2.016, 2.807, 8.016], [-5.992, 2.802, 8.023], [-3.999, 5.463, 9.972], [-7.958, 5.875, 10.022], [-0.061, 5.817, 10.124], [-2.138, 1.365, 10.011], [-10.028, 1.438, 9.996], [-5.864, 1.406, 10.057], [-4.004, 3.994, 11.162], [-2.477, 3.015, 11.764], [-0.239, 4.048, 11.779], [-7.838, 4.238, 11.772], [-5.627, 3.14, 11.77], [-10.002, 3.003, 11.815], [-2.782, 2.515, 13.523], [-7.659, 4.716, 13.543], [-5.269, 3.526, 13.546], [-0.345, 4.251, 13.602], [-5.202, 0.785, 13.565], [-2.766, 5.304, 13.575], [-0.369, 1.364, 13.624], [-7.619, 1.897, 13.613], [-10.012, 5.868, 13.636], [-10.033, 3.0, 13.657], [-4.382, 5.091, 14.522], [-1.982, 1.095, 14.556], [-6.776, 0.551, 14.549], [-4.42, 2.196, 14.566], [-11.59, 5.694, 14.611], [-2.007, 3.972, 14.597], [-9.2, 1.629, 14.62], [-6.84, 3.322, 14.606], [-9.238, 4.507, 14.626], [-11.643, 2.78, 14.639], [-3.608, 0.844, 15.517], [-3.602, 3.701, 15.52], [-5.996, 4.816, 15.514], [-6.005, 1.972, 15.542], [-1.209, 5.417, 15.56], [-8.395, 0.263, 15.557], [-1.216, 2.575, 15.563], [-10.826, 1.435, 15.593], [-10.819, 4.281, 15.59], [-8.417, 3.116, 15.578], [-6.007, 1.996, 17.546], [-6.001, 4.839, 17.524], [-8.411, 3.135, 17.568], [-8.418, 0.293, 17.557], [-10.814, 4.287, 17.581], [-1.196, 2.581, 17.565], [-10.828, 1.445, 17.586], [-1.204, 5.42, 17.564], [-3.593, 3.713, 17.533], [-3.609, 0.864, 17.534], [-6.006, 2.021, 19.54], [-6.006, 4.855, 19.533], [-8.419, 3.155, 19.559], [-8.42, 0.32, 19.554], [-10.824, 4.293, 19.577], [-1.191, 2.593, 19.569], [-10.824, 1.458, 19.578], [-1.192, 5.427, 19.569], [-3.594, 3.724, 19.543], [-3.594, 0.888, 19.542], [-5.204, 0.645, 20.508], [-5.204, 3.482, 20.508], [-7.612, 1.78, 20.516], [-7.611, 4.616, 20.513], [-10.02, 2.917, 20.538], [-0.398, 1.217, 20.546], [-10.02, 5.752, 20.537], [-0.397, 4.052, 20.545], [-2.801, 2.349, 20.527], [-2.801, 5.185, 20.527], [-4.41, 4.942, 21.486], [-4.41, 2.106, 21.484], [-6.807, 0.405, 21.474], [-6.808, 3.24, 21.476], [-9.211, 1.542, 21.496], [-11.624, 5.514, 21.518], [-9.212, 4.378, 21.495], [-11.625, 2.678, 21.517], [-2.008, 0.976, 21.511], [-2.008, 3.81, 21.51], [-6.813, 3.259, 23.471], [-6.798, 0.422, 23.468], [-9.21, 4.401, 23.487], [-9.226, 1.56, 23.492], [-11.616, 5.548, 23.521], [-2.001, 3.834, 23.516], [-11.633, 2.706, 23.519], [-1.997, 0.993, 23.524], [-4.397, 4.95, 23.49], [-4.407, 2.122, 23.49]]}}], "notes_on_the_results": {"notes": ["at electron barriers under 0.23 eV the Fermi level is inside r²SCAN's own conduction band, whose electrons may hold the barrier up", "a negative interface energy may mean that the two crystals gain by reacting, or may come from where a free chemical potential was put in its range. The barrier is that of the arrangements found, and another search could give a different one", "the search could add or remove atoms at the chemical potentials given, as if from a reservoir, and the interface energy includes what that gained; had the two crystals been their only source, with pure elements left over, the same cells would give 0.68 J/m², or less if those elements reacted in turn", "the calculated gap is 0.2 to 0.4 eV narrower than the measured one"]}, "run_times": ["structure search with the learned potential PET-MAD, 3 runs (188 to 324 atoms): 909 to 1,640 s each on 16 vCPUs (AMD EPYC).", "r²SCAN relaxation in our DFT code (314 atoms): 719 s on 60 vCPUs (Intel Xeon).", "r²SCAN single point in our DFT code (314 atoms): 5,627 s on 60 vCPUs (Intel Xeon).", "r²SCAN relaxation in our DFT code (188 atoms): 462 s on 16 vCPUs (AMD EPYC).", "r²SCAN single point in our DFT code (188 atoms): 409 s on 16 vCPUs (AMD EPYC)."]}